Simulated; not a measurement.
{"formula": "CaYMgAl", "space_group": "P4mm", "property": "electric field gradients and quadrupole couplings", "method": {"name": "r²SCAN", "program": "dft", "known_error": "In our tests on 74 crystals, 83 quadrupole couplings of various elements lay typically 10% from the measured ones, and within 25% four times in five, though small ones can be far off."}, "notes": ["The gradients are for atoms at rest. Vzz is the tensor's principal value of largest size. A coupling is the size of eQVzz/h, for the isotope's tabulated quadrupole moment Q (Stone, IAEA, INDC(NDS)-0833, 2021)."], "caution": "Some of these results are doubtful; see the notes after them.", "values": {"sites": {"Ca": {"Vzz_1e21_V_per_m2": -0.5, "asymmetry": 0.0, "isotope": "43Ca", "quadrupole_coupling_size_MHz": 0.491, "highest_NQR_line_MHz": 0.105}, "Y": {"Vzz_1e21_V_per_m2": 2.75, "asymmetry": 0.0}, "Mg": {"Vzz_1e21_V_per_m2": 0.66, "asymmetry": 0.0, "isotope": "25Mg", "quadrupole_coupling_size_MHz": 3.2, "highest_NQR_line_MHz": 0.96}, "Al": {"Vzz_1e21_V_per_m2": -1.01, "asymmetry": 0.0, "Vzz_axis": "along c", "isotope": "27Al", "quadrupole_coupling_size_MHz": 3.58, "highest_NQR_line_MHz": 1.07}}}, "structure": {"cell": {"a": 3.727, "c": 7.7}, "sites": [["Ca", "1a", 0, 0, 0], ["Y", "1a", 0, 0, 0.4676], ["Mg", "1b", 0.5, 0.5, 0.7259], ["Al", "1b", 0.5, 0.5, 0.2456]], "relaxed_in": "r²SCAN", "starting_structure": "a calculated one from the Alexandria database"}, "ground_state": {"method": "r²SCAN", "program": "dft", "energy_above_hull_meV_per_atom": 74, "magnetic_order": "none"}, "notes_on_the_results": {"notes": ["By Löwdin's projections, Al's p orbital along the axis of Vzz holds 1.00 electrons, and the two across it 0.79 each on average. These counts move charge from anions to cations, so they compare only between sites with like neighbours, and to about 0.03 electron. In our tests such counts followed large changes of a gradient, but not always those of about 10%.", "At Ca, Y and Mg, a coarser mesh of k-points may change the gradient by up to a quarter, or by 0.04 × 10²¹ V/m² where it is small."]}, "run_times": {"this_property": ["r²SCAN single point with electric field gradients (4 atoms, 9,000 k-points): 11 s on 16 vCPUs (AMD EPYC).", "r²SCAN single point with electric field gradients (4 atoms, 3,584 k-points): 18 s on 4 vCPUs (AMD EPYC).", "r²SCAN single point (4 atoms, 1,960 k-points): 18 s on 4 vCPUs (Intel Xeon).", "Together these used 5.3 vCPU-minutes."]}}